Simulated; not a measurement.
{"formula": "MgCoFe2Ti3(PO4)6", "space_group": "P1", "property": "orbital make-up of the electronic states", "method": {"name": "r²SCAN+U (U = 2.3 eV on Co, 2.5 eV on Fe and 1.4 eV on Ti), with Löwdin's projections of the states", "program": "our DFT code", "known_error": "In our tests on eleven compounds of Cr to Ni, VASP's U, which acts on other orbitals than our DFT code's, gave the d states 1 to 9 points more of the valence edge, in one made the lowest empty state another band's, and moved the d states' centre up by up to 0.4 eV and the anion's p down by up to 0.6 in the five where those were compared, while another choice of orbitals often changes a share by 10 to 60% of itself."}, "notes": ["Our DFT code projects the states on free atoms' orbitals, made orthogonal by Löwdin's method, and our own script averages over energy, so counts and shares are approximate.", "A shell's centre is the mean energy of the middle 80% of its filled states, over all its element's atoms, and its marks are the means around their 10% and 90% points. Its count includes its share of the bonds, so a formally empty shell has one too.", "What a shell has below the lowest energy that is counted, as in the 2s bands of N, O and F, is left out, so its count can be short.", "Energies are from the valence-band top, and states are counted down to −12 eV. A shell may have gaps between its marks, so its centre is a mean and needn't be a level. Weight in a distant band can pull a mark far out, and the centre too.", "The U lowers the filled states of the shell that it acts on and raises the empty ones, so these figures depend on its size.", "The shares of the highest filled and the lowest empty state are means over any states that are degenerate with them. Those within 0.3 eV can differ, since a flatter band nearby can outweigh that state.", "The rest of the states lies in shells that aren't named, such as most elements' outer s, or in no orbital, as between the atoms. Most metals' empty p shells aren't projected on, so their neighbours' counts and shares take in part of that weight.", "The remaining notes are on the crystal's structure and ground state.", "In our tests on oxides, the gap in r²SCAN with a U missed measured ones by 0.5 eV on average, and was about as often too wide as too narrow.", "r²SCAN+U can choose the wrong magnetic order, or give one to a crystal that really has none."], "caution": "The crystal's structure or ground state is in some doubt; see the notes after the results.", "structure": {"cell": {"a": 8.421, "b": 8.556, "c": 8.515, "alpha": 61.48, "beta": 62.25, "gamma": 61.48}, "sites": [["Mg", "1a", 0.0011, 0.0008, 0.005], ["Co", "1a", 0.339, 0.3653, 0.3705], ["Fe", "1a", 0.4793, 0.5192, 0.5171], ["Fe", "1a", 0.7304, 0.3901, 0.1398], ["Ti", "1a", 0.1419, 0.1584, 0.1547], ["Ti", "1a", 0.6319, 0.6627, 0.6386], ["Ti", "1a", 0.8472, 0.876, 0.8536], ["P", "1a", 0.036, 0.4759, 0.7487], ["P", "1a", 0.2358, 0.975, 0.5598], ["P", "1a", 0.4492, 0.7753, 0.0367], ["P", "1a", 0.552, 0.2678, 0.9588], ["P", "1a", 0.7402, 0.0589, 0.4558], ["P", "1a", 0.9329, 0.5637, 0.2492], ["O", "1a", 0.0329, 0.2887, 0.9202], ["O", "1a", 0.0779, 0.9474, 0.755], ["O", "1a", 0.1019, 0.5053, 0.3044], ["O", "1a", 0.1596, 0.0302, 0.4016], ["O", "1a", 0.2337, 0.4603, 0.6046], ["O", "1a", 0.2491, 0.9218, 0.0688], ["O", "1a", 0.3013, 0.1212, 0.5371], ["O", "1a", 0.3826, 0.2101, 0.0201], ["O", "1a", 0.3889, 0.7794, 0.5677], ["O", "1a", 0.4718, 0.6052, 0.2194], ["O", "1a", 0.4894, 0.7076, 0.8835], ["O", "1a", 0.5415, 0.3278, 0.108], ["O", "1a", 0.5568, 0.4245, 0.7668], ["O", "1a", 0.5942, 0.2601, 0.4394], ["O", "1a", 0.6016, 0.8591, 0.9809], ["O", "1a", 0.6726, 0.91, 0.4875], ["O", "1a", 0.7451, 0.1047, 0.9345], ["O", "1a", 0.7388, 0.5849, 0.4059], ["O", "1a", 0.8171, 0.0048, 0.6125], ["O", "1a", 0.8858, 0.5163, 0.6723], ["O", "1a", 0.8922, 0.0863, 0.255], ["O", "1a", 0.9199, 0.7597, 0.091], ["O", "1a", 0.9464, 0.417, 0.1816], ["O", "1a", 0.9769, 0.6368, 0.8215]], "relaxed_in": "r²SCAN+U (U = 2.3 eV on Co, 2.5 eV on Fe and 1.4 eV on Ti)", "starting_structure": "a calculated one from the Materials Project"}, "values": {"filled_shells": {"Co 3d": {"electrons_per_atom": 7.2, "centre_eV": -3.99, "lower_mark_eV": -7.0, "upper_mark_eV": -1.8}, "Fe 3d": {"electrons_per_atom": 6.2, "centre_eV": -4.65, "lower_mark_eV": -7.3, "upper_mark_eV": -1.6}, "Ti 3d": {"electrons_per_atom": 2.0, "centre_eV": -4.64, "lower_mark_eV": -9.2, "upper_mark_eV": -0.1}, "P 3p": {"electrons_per_atom": 1.0, "centre_eV": -7.74, "lower_mark_eV": -9.0, "upper_mark_eV": -4.9}, "O 2p": {"electrons_per_atom": 5.1, "centre_eV": -5.52, "lower_mark_eV": -9.1, "upper_mark_eV": -3.1}}, "shares_within_0.3_eV_of_the_valence_band_top_percent": {"Ti 3d": 81, "O 2p": 12, "Fe 3d": 2, "P 3p": 1, "the rest": 4}, "shares_within_0.3_eV_of_the_conduction_band_bottom_percent": {"Ti 3d": 81, "O 2p": 13, "P 3p": 2, "the rest": 4}, "shares_of_the_highest_filled_state_percent": {"Ti 3d": 80, "O 2p": 10, "Fe 3d": 4, "P 3p": 1, "the rest": 4}, "shares_of_the_lowest_empty_state_percent": {"Ti 3d": 82, "O 2p": 12, "P 3p": 1, "Fe 3d": 1, "the rest": 4}, "other_spins_edge_below_the_valence_band_top_eV": 2.27, "other_spins_edge_above_the_conduction_band_bottom_eV": 0.24, "top_and_bottom_have_opposite_spins": false}, "ground_state": {"method": "r²SCAN+U", "program": "our DFT code", "energy_above_hull_meV_per_atom": 50, "magnetic_order": "ferrimagnetic", "kind_of_order_is_decided_in_this_method": false}, "notes_on_the_results": {"notes": ["The remaining notes are on the crystal's structure and ground state.", "The lowest calculated mixture of competing phases rests on the fitted energy of Co, with which that metal's compounds are usually off by 0.1 eV for each of its atoms, and seldom by over 0.3. Alloys and other metal-rich compounds of Co are left out in r²SCAN+U, and one of them might lower the mixture.", "The magnetic order is undecided, since the lowest states are too close to rank with confidence.", "The electrons with a U may settle in several states, and this is the lowest that a search found in this cell."]}, "run_times": {"this_property": ["Our DFT code, r²SCAN+U single point with density of states (37 atoms, 4×4×4 k-mesh, 8×8×8 k-mesh for the density of states, spin-polarised): 17 min on 16 vCPUs (AMD EPYC)."]}}